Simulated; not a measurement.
{"formula": "Sr3SmRhO6", "space_group": "R-3c", "property": "band gap", "method": {"name": "HSE06, without phonons or spin–orbit coupling", "program": "our DFT code"}, "notes": ["If this gap lies between the filled and the empty d levels of Rh, excitations within that shell can absorb light far below it.", "HSE06's band edges were sought on its k-mesh, at points where the ground state's bands lie at or near their edges, and where its own levels pointed to a narrower gap. So a place that symmetry doesn't fix is usually taken from those bands, and is only rough.", "Real 4f levels can lie within the gap, and absorb light below it.", "Coordinates of k are in the reciprocal axes of the conventional cell.", "The remaining notes are on the crystal's structure and ground state.", "Sm is calculated as trivalent, with its 4f electrons held in the core, so their moment and levels are left out. Its PAW file is pslibrary's, regenerated with an added f projector that was set by agreement with VASP.", "Sm's empty 4f level may really lie below the conduction band, and narrow the gap."], "values": {"band_gap_eV": 3.95, "gap_type": "indirect", "valence_top_at": "zone-boundary point k = (0.5, 0.5, 0)", "conduction_bottom_at": "near k = (0.57, 0, 0.25)", "least_direct_gap_eV": 4.01, "least_direct_gap_at": "zone-boundary point k = (0.5, 0.5, 0)"}, "structure": {"cell": {"a": 9.808, "c": 11.466}, "sites": [["Sr", "18e", 0.3698, 0, 0.25], ["Sm", "6a", 0, 0, 0.25], ["Rh", "6b", 0, 0, 0], ["O", "36f", 0.0235, 0.1816, 0.3908]], "relaxed_in": "r²SCAN", "starting_structure": "a calculated one from the Materials Project"}, "ground_state": {"method": "r²SCAN", "program": "our DFT code", "energy_above_hull_meV_per_atom": 0, "band_gap_eV": 2.48, "magnetic_order_without_4f_moments": "none"}, "notes_on_the_results": {"on_the_method": {"known_error": "In our tests on 13 compounds of Ru, Rh or Os without moments, to which it gave under 2.3 eV, HSE06's gap was always wider than the measured one, by 0.35 eV on average."}}, "run_times": {"this_property": ["Our DFT code, HSE06 single point with band energies (22 atoms, 32 k-points, bands at 1 k-point): 58 s on 16 vCPUs (AMD EPYC)."]}}